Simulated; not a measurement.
{"formula": "La6Sb3As2P", "space_group": "C2/m", "property": "electric field gradients and quadrupole couplings", "method": {"name": "r²SCAN+rVV10", "program": "dft", "known_error": "In our tests on 74 crystals, 83 quadrupole couplings of various elements lay typically 10% from the measured ones, and within 25% four times in five, though small ones can be far off."}, "notes": ["The gradients are for atoms at rest. Vzz is the tensor's principal value of largest size. A coupling is the size of eQVzz/h, for the isotope's tabulated quadrupole moment Q (Stone, IAEA, INDC(NDS)-0833, 2021). A site's number counts its element's sites in the structure's order.", "Spin–orbit coupling is left out, which can move the gradients at and beside Sb. In our tests it moved some heavy elements' by next to nothing, and Bi's in Bi₂Se₃ by over half."], "values": {"sites": {"La1": {"Vzz_1e21_V_per_m2": 0.48, "asymmetry": 0.24, "isotope": "139La", "quadrupole_coupling_size_MHz": 2.41, "highest_NQR_line_MHz": 0.513}, "La2": {"Vzz_1e21_V_per_m2": 0.36, "asymmetry": 0.02, "isotope": "139La", "quadrupole_coupling_size_MHz": 1.8, "highest_NQR_line_MHz": 0.386}, "La3": {"Vzz_1e21_V_per_m2": 0.57, "asymmetry": 0.4, "isotope": "139La", "quadrupole_coupling_size_MHz": 2.84, "highest_NQR_line_MHz": 0.599}, "Sb1": {"Vzz_1e21_V_per_m2": -0.69, "asymmetry": 0.14, "isotope": "121Sb", "quadrupole_coupling_size_MHz": 9.05, "highest_NQR_line_MHz": 2.7}, "Sb2": {"Vzz_1e21_V_per_m2": 0.31, "asymmetry": 0.09, "isotope": "121Sb", "quadrupole_coupling_size_MHz": 4.04, "highest_NQR_line_MHz": 1.21}, "As": {"Vzz_1e21_V_per_m2": -0.54, "asymmetry": 0.44, "Vzz_axis": "at 55° to its shortest bond (to La)", "isotope": "75As", "quadrupole_coupling_size_MHz": 4.03, "highest_NQR_line_MHz": 2.08}, "P": {"Vzz_1e21_V_per_m2": -0.26, "asymmetry": 0.8}}}, "structure": {"cell": {"a": 19.544, "b": 4.465, "c": 8.976, "beta": 103.67}, "sites": [["La", "4i", 0.1616, 0, 0.5904], ["La", "4i", 0.1698, 0, 0.0753], ["La", "4i", 0.4972, 0, 0.2621], ["Sb", "2a", 0, 0, 0], ["Sb", "4i", 0.3327, 0, 0.6661], ["As", "4i", 0.3338, 0, 0.1672], ["P", "2c", 0, 0, 0.5]], "relaxed_in": "r²SCAN+rVV10", "starting_structure": "a calculated one from the Alexandria database"}, "ground_state": {"method": "r²SCAN+rVV10", "program": "dft", "energy_above_hull_meV_per_atom": 22, "magnetic_order": "none"}, "notes_on_the_results": {"notes": ["By Löwdin's projections, As's p orbital along the axis of Vzz holds 1.34 electrons, and the two across it 1.33 each on average. These counts move charge from anions to cations, so they compare only between sites with like neighbours, and to about 0.03 electron. In our tests an imbalance of under 0.2 electron followed the gradient poorly.", "At La1, La2, La3, Sb1, Sb2 and P, a coarser mesh of k-points may change the gradient by up to a quarter, or by 0.04 × 10²¹ V/m² where it is small."]}, "run_times": {"this_property": ["r²SCAN+rVV10 single point with electric field gradients, 2 runs (12 atoms): 21 s (270 k-points) and 32 s (525 k-points) on 16 vCPUs (AMD EPYC).", "r²SCAN+rVV10 single point (12 atoms, 270 k-points): 29 s on 16 vCPUs (AMD EPYC).", "Together these used 22 vCPU-minutes."]}}